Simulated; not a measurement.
{"formula": "Pb5ZrTi4O15", "space_group": "Cmm2", "property": "second-order optical susceptibility", "method": {"name": "r²SCAN perturbation theory to third order, for the electrons at low frequency with the ions held", "program": "The DFT code, with our own scripts for the figures over directions", "known_error": "In our tests on 17 crystals with gaps over 1.5 eV in r²SCAN, a main entry was typically 15% from the one measured with infrared light and at worst 3 times it, in NaNO₂, and small entries were far rougher."}, "notes": ["The response has local fields but no excitons, and keeps r²SCAN's own gap, which is about 2.6 eV on its k-mesh, though a mesh can miss the band edges.", "d is half of χ⁽²⁾, in Voigt's notation with x, y and z along a, b and c. Symmetry, and Kleinman's at low frequency, gives the entries that aren't listed, and all change sign in the inverted crystal.", "A powder's d is Kurtz and Perry's root mean square over orientations, which ignores phase matching. The largest d is a size, without its sign.", "Miller's ratio is the powder's d over the cube of the mean linear susceptibility.", "Where a cation has a lone pair, as Pb, Bi and Sn can, r²SCAN can greatly overstate the polar distortion, as it did in PbTiO₃ and Sn₂P₂S₆.", "The tests that give the known error had no compound of Pb.", "The values leave out spin–orbit coupling.", "The remaining notes are on the crystal's structure and ground state.", "The gap in r²SCAN is typically 20 to 30% too narrow, by our tests."], "values": {"powder_d_pm_per_V": 15.6, "largest_d_with_pump_and_harmonic_polarised_alike_pm_per_V": 18.5, "light_polarised_for_that_d": "at θ = 55° from z and φ = 0° from x", "d_pm_per_V": {"d31": -16.2, "d32": -16.0, "d33": 1.48}, "refractive_indices_for_light_polarised": {"along a": 2.457, "along b": 2.456, "along c": 2.386}, "miller_ratio_pm_per_V": 0.131}, "measured": ["Measured on PbZr0.2Ti0.8O3 (alloy, P4mm): refractive index 2.607 (film, at 633 nm, prism coupling)."], "structure": {"cell": {"a": 5.526, "b": 27.645, "c": 4.381}, "sites": [["Pb", "2a", 0, 0, 0], ["Pb", "4e", 0, 0.2004, -0.0056], ["Pb", "4e", 0, 0.3974, 0.9962], ["Zr", "2b", 0, 0.5, 0.4433], ["Ti", "4e", 0, 0.1025, 0.4478], ["Ti", "4e", 0, 0.2991, 0.4461], ["O", "2b", 0, 0.5, 0.8924], ["O", "4c", 0.25, 0.25, 0.3507], ["O", "4e", 0, 0.103, 0.8459], ["O", "4e", 0, 0.2997, 0.8443], ["O", "8f", 0.2403, 0.0529, 0.3517], ["O", "8f", 0.2484, 0.3485, 0.3477]], "relaxed_in": "r²SCAN", "starting_structure": "a calculated one from the Materials Project"}, "ground_state": {"method": "r²SCAN", "program": "dft", "energy_above_hull_meV_per_atom": 10, "magnetic_order": "none"}, "run_times": {"this_property": ["r²SCAN DFPT Raman tensors and χ⁽²⁾ with their ground state (25 atoms, 12 k-points, 84-point k-mesh for the density and further k-points of its own for the field's response): 6.0 min on 16 vCPUs (Intel Xeon)."]}}